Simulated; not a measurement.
{"formula": "TiB2", "space_group": "P6/mmm", "property": "vacancy", "of": {"defect": "B vacancy", "charge": 0}, "method": {"name": "r²SCAN supercell, relaxed in a fixed cell", "program": "dft", "known_error": "In 25 pure metals the vacancy's energy was 0.3 eV from the measured one on average and up to 1.1 eV off; no alloy or metallic compound was checked, and of magnetic compounds only two oxides, whose O vacancies were 0.3 and 0.9 eV too high."}, "notes": ["It is in a supercell of 81 atoms that repeats every 9.6 Å.", "In the compound the chemical potential of B is at most its element's, and wherever it is lower, the vacancy costs less by as much."], "caution": "Some of these results are doubtful; see the notes after them.", "values": {"formation_energy_with_its_atom_put_in_its_element_eV": 3.4, "the_same_with_no_atom_moved_eV": 3.49, "element_as": "α-rhombohedral B (space group R-3m)", "change_of_net_moment_muB": 0.0}, "structure": {"cell": {"a": 3.025, "c": 3.222}, "sites": [["Ti", "1a", 0, 0, 0], ["B", "2d", "1/3", "2/3", 0.5]], "relaxed_in": "r²SCAN", "starting_structure": "a measured one from the Crystallography Open Database"}, "ground_state": {"method": "r²SCAN", "program": "dft", "energy_above_hull_meV_per_atom": 0, "magnetic_order": "none"}, "notes_on_the_results": {"notes": ["Relaxing moves the nearest atoms: 3 B by 0.04 Å outwards on average.", "The defect shifts the Fermi level of so small a cell, so the energy can lie 0.5 eV above a lone defect's.", "A learned potential (PET-OMat) gave DFT its first guess, and found no other low minimum by pushing the atoms around this vacancy."]}, "run_times": {"this_property": ["The learned potential PET-OMat, relaxations of a supercell with a vacancy (80 atoms, 1 defect position): 21 s on 16 vCPUs (Intel Xeon).", "r²SCAN relaxation in a fixed cell, 2 runs (3×3×3 k-mesh, 4 steps): 2.1 min (80 atoms) and 2.5 min (81 atoms) on 16 vCPUs (Intel Xeon).", "r²SCAN single point, 5 runs: from 11 s (3 atoms, 5,832 k-points) to 1.9 min (80 atoms, 6×6×6 k-mesh) on 16 vCPUs (Intel Xeon), summing to 5.4 min.", "r²SCAN single point (3 atoms, 729 k-points): 5 s on 4 vCPUs (Intel Xeon).", "Together these used 2.7 vCPU-hours.", "Its runs, timed or not, include those on the perfect crystal, but not any shared ones behind its element's energy."]}}